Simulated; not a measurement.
{"formula": "C30H22Cl2N2O4Pt", "space_group": "P-1", "property": "Bader charges", "method": {"name": "r²SCAN+rVV10, with Bader's analysis of the density", "program": "our DFT code", "known_error": "In our tests on over 100 crystals, our DFT code's and VASP's mean charges of an element differed by 0.01 e in the median, and by about 0.3 e at most, in perchlorates, where our DFT code's match a calculation with all the electrons."}, "notes": ["Sites are numbered by element in the order of the structure's list, and are given only where an element's atoms differ by 0.05 e or more.", "A Bader charge is not an oxidation state: in a salt it's usually smaller, and in an alloy it also counts how the atoms share the space.", "Our own script averages the atoms' charges, and gives any maximum of the density on a bond between two like atoms of a non-metal or metalloid to those atoms.", "The values leave out spin–orbit coupling.", "The remaining notes are on the crystal's structure and ground state.", "In a crystal of molecules, the gap in r²SCAN+rVV10 was typically 35 to 45% narrower than by G₀W₀ in our tests.", "With spin–orbit coupling a gap in r²SCAN+rVV10 is usually too narrow, so it needn't be nearer the real one than the gap without."], "values": {"mean_charges_e": {"N": -1.11, "H": 0.15, "Pt": 0.63, "C": 0.14, "O": -1.2, "Cl": -0.55}, "charges_of_unlike_sites_e": {"H1": 0.08, "H2": 0.43, "H3": 0.06, "H4": 0.09, "H5": 0.11, "H6": 0.1, "H7": 0.51, "H8": 0.09, "H9": 0.08, "H10": 0.09, "H11": 0.05, "C1": -0.02, "C2": -0.04, "C3": 0.52, "C4": -0.04, "C5": 0.36, "C6": -0.05, "C7": -0.02, "C8": -0.02, "C9": 0.45, "C10": -0.03, "C11": -0.02, "C12": -0.06, "C13": 0.01, "C14": 1.01, "C15": 0.0}, "mean_basin_volumes_Å3": {"N": 11.0, "H": 5.8, "Pt": 21.5, "C": 10.6, "O": 15.7, "Cl": 31.0}}, "structure": {"cell": {"a": 6.895, "b": 9.32, "c": 10.461, "alpha": 91.76, "beta": 92.65, "gamma": 77.67}, "sites": [["N", "2i", 0.1869, 0.1395, 0.9641], ["H", "2i", 0.0341, 0.5785, 0.7466], ["H", "2i", 0.1282, 0.2342, 1.0129], ["H", "2i", 0.1421, 0.9398, 0.5367], ["H", "2i", 0.1961, 0.7898, 0.1378], ["H", "2i", 0.247, 0.0344, 0.3351], ["H", "2i", 0.2905, 0.2567, 0.2167], ["H", "2i", 0.3164, 0.0908, 1.0132], ["H", "2i", 0.3382, 0.4091, 0.4619], ["H", "2i", 0.3457, 0.719, 0.635], ["H", "2i", 0.4316, 0.6435, 0.8583], ["H", "2i", 0.4799, 0.3763, 0.8974], ["Pt", "1a", 0, 0, 0], ["C", "2i", 0.059, 0.6164, 0.1974], ["C", "2i", 0.0869, 0.4659, 0.22], ["C", "2i", 0.1301, 0.2869, 0.7706], ["C", "2i", 0.2159, 0.6728, 0.154], ["C", "2i", 0.2375, 0.1714, 0.8382], ["C", "2i", 0.269, 0.3731, 0.199], ["C", "2i", 0.2776, 0.8853, 0.4919], ["C", "2i", 0.3368, 0.9394, 0.3823], ["C", "2i", 0.3712, 0.255, 0.6134], ["C", "2i", 0.3983, 0.5793, 0.135], ["C", "2i", 0.3936, 0.7595, 0.5485], ["C", "2i", 0.4258, 0.4297, 0.157], ["C", "2i", 0.4305, 0.3118, 0.5039], ["C", "2i", 0.4201, 0.0826, 0.7913], ["C", "2i", 0.4844, 0.1305, 0.6722], ["O", "2i", 0.1956, 0.3278, 0.6605], ["O", "2i", 0.4826, 0.0225, 0.148], ["Cl", "2i", 0.0843, 0.8613, 0.8169]], "relaxed_in": "r²SCAN+rVV10", "starting_structure": "a measured one from the Crystallography Open Database"}, "ground_state": {"method": "r²SCAN+rVV10", "program": "our DFT code", "energy_above_hull_meV_per_atom": 239, "magnetic_order": "none"}, "notes_on_the_results": {"notes": ["The basins leave out 6% of the cell, where the density is under 0.001 electrons per bohr³."]}, "run_times": {"this_property": ["Our DFT code, r²SCAN+rVV10 single point with Bader charges (61 atoms, 64 k-points): 37 s on 16 vCPUs (AMD EPYC)."]}}